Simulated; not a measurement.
{"material": "amorphous SiO₂/largely crystalline HfO₂ with an oxide layer of 50% W and 50% Zr", "family": "dipole layers between amorphous silica and largely crystalline hafnia", "design": {"dopant": "W", "codopant": "Zr", "share": 50}, "added_cations_1e14_per_cm2": {"W": 3.63, "Zr": 3.63}, "method": "Learned potentials made this structure. NEP89 quenched the two films, and PET-MAD relaxed them, and then, with every mass set to 25 u, melted the middle of the stack at 5000 K, held it at 3200 K for 4.5 ps, cooled it to 1400 K in 9 ps and then to 100 K, and relaxed it. r²SCAN at 500 eV (PAW, Γ point, dipole correction) then relaxed it for up to 12 steps, towards 0.12 eV/Å. Atoms tagged 0 stayed where the potentials put them, and those tagged 2 moved as one body. The undoped stacks' and crystalline oxides' values were calculated beforehand in the DFT code, with the same PAW files. A threshold shift is the vacuum step of a blank, which is the same stack with a layer of HfO₂, less this stack's.", "check_against_measurements": "This method missed its check: for six elements, differences between mean shifts were 0.32 V off, where 0.25 was allowed and predicting no change gives 0.44. That supports a large change's direction, and not its size. The other quantities are unchecked. No measured shift was compared for W. No measured shift was compared for Zr.", "limits": "There is no silicon channel, gate metal or fixed charge, and the layer was put at the interface by hand. The potentials have no explicit long-range electrostatics. PET-MAD's energies favour large dipoles more than r²SCAN's do, so it probably exaggerates differences between layers. The slab's free faces can set its gap. The melt's height is fixed by an assumed volume for each oxide, which the added thickness mostly repeats.", "note": "This is one small glass. Its step scatters from glass to glass by 0.6 to 1.2 V, depending on the layer, so only the mean of many is a prediction. A state's shares are as the DFT code divides it among the atoms, and another division would give other shares.", "zero_of_the_shifts": "The blank only adds HfO₂ to HfO₂, which should shift nothing, yet its vacuum step lies 0.26 ± 0.05 V from that of the stack with no layer, for an unknown cause. So the zero of these shifts is unsure by about that much, and those from the blank were mostly more negative than the measured ones. This layer's mean shift is negative from the blank and positive from the stack with no layer, so the calculation doesn't show which way it moves a threshold.", "threshold_shift_of_all_cells_V": {"mean": -0.053, "standard_error": 0.065, "cells": 128, "mean_from_the_stack_with_no_layer": 0.211}, "r2SCAN": {"vacuum_step_hafnia_less_silica_eV": -1.567, "slab_gap_eV": 3.827, "highest_filled_state_shares": {"O": 0.95, "Si": 0.0, "Hf": 0.05, "Zr": 0.0, "W": 0.0}, "lowest_empty_state_shares": {"O": 0.39, "Si": 0.0, "Hf": 0.05, "Zr": 0.02, "W": 0.53}, "threshold_shift_V": -0.136, "largest_force_left_eV_per_angstrom": 0.067, "dopants": {"W": {"effective_coordination_number": 4.1, "oxygen_bond_angstrom": 1.804, "share_of_its_oxygens_on_Si": 0.18, "share_of_its_oxygens_on_Hf": 0.41}, "Zr": {"effective_coordination_number": 5.02, "oxygen_bond_angstrom": 2.059, "share_of_its_oxygens_on_Si": 0.43, "share_of_its_oxygens_on_Hf": 0.48}}, "Si_O_Si_bridges": 41, "oxygens_on_one_Si": 14, "O_O_bonds": 0}, "structure_from_the_learned_potentials": {"cell_angstrom": [10.5, 10.5, 30.0], "elements": "O O O O O Si Si Si Si O Si Si O O O O O O O O Si Si O O Si Si O O O O Si O O Si Si O O Si O O Si Si Si Si O Si O O O O O O Si Si O O O Si O O O O O Si O O O O O Si O O Hf O Hf Hf Hf Hf O O O O O O O O O O O Hf O O O O O O O O O O O O O O Hf Hf Hf O O O O O Hf Hf Hf O O O O O Hf Hf Hf Hf Hf Hf O Hf O Hf Hf O O O O O Hf Hf O O Hf O O O O O O O Zr O O O O Zr O O O O O Zr Zr W O W O W O O W O O O", "tags": "0110100111100100111001010110001111000011111110111000011100000000001110012211112111212112212221211212122112122121212112121221222211221111212221121111111111111111111111111111", "positions_angstrom": [[1.5, 6.109, 8.659], [0.41, 1.023, 12.104], [2.202, 1.681, 9.912], [9.453, 1.032, 5.332], [1.864, 8.072, 12.139], [4.208, 8.184, 6.337], [9.647, 2.476, 6.127], [0.527, 8.497, 12.998], [2.414, 8.198, 10.618], [5.371, 8.233, 11.631], [7.024, 3.965, 9.468], [3.072, 6.487, 8.525], [7.533, 4.379, 8.028], [7.56, 6.354, 11.578], [8.498, 3.562, 5.713], [2.8, 2.696, 7.651], [2.115, 5.495, 13.74], [9.478, 4.84, 12.543], [9.931, 9.147, 11.966], [9.347, 2.106, 7.69], [7.524, 4.675, 6.442], [8.83, 5.45, 11.179], [7.769, 8.031, 7.77], [4.485, 2.629, 10.671], [6.704, 9.218, 7.8], [0.245, 7.025, 9.032], [0.013, 7.381, 14.058], [3.265, 4.152, 5.567], [8.193, 6.123, 6.057], [9.105, 8.671, 5.53], [3.166, 4.489, 13.095], [5.279, 5.521, 15.357], [9.263, 0.43, 9.899], [8.142, 1.153, 14.006], [9.963, 10.041, 5.843], [0.976, 9.902, 5.324], [5.645, 8.907, 6.615], [2.952, 1.328, 8.516], [5.745, 0.299, 10.911], [2.428, 3.498, 12.022], [8.856, 4.349, 13.98], [9.611, 0.228, 11.52], [3.019, 2.209, 11.22], [5.404, 1.53, 9.924], [9.82, 6.307, 10.166], [2.338, 2.895, 6.094], [8.342, 0.7, 12.448], [3.384, 6.868, 10.125], [5.842, 4.973, 9.881], [3.351, 7.867, 7.69], [0.69, 3.065, 5.962], [9.98, 10.101, 7.465], [4.397, 5.188, 6.205], [5.103, 9.352, 10.531], [5.859, 8.919, 9.16], [3.748, 3.506, 14.345], [5.934, 4.643, 6.002], [2.359, 10.478, 5.939], [3.961, 5.355, 7.773], [3.424, 9.337, 5.517], [2.252, 0.192, 7.571], [2.692, 1.472, 5.344], [4.458, 0.77, 8.779], [8.807, 7.499, 6.664], [10.143, 7.243, 7.527], [4.354, 6.725, 5.59], [1.065, 8.298, 9.692], [8.311, 4.107, 10.428], [6.651, 2.377, 9.392], [9.003, 0.622, 8.247], [7.481, 0.161, 7.817], [3.452, 9.411, 10.392], [3.91, 5.102, 24.247], [5.06, 3.351, 24.672], [7.944, 8.666, 20.57], [1.756, 0.829, 13.576], [0.336, 6.737, 18.931], [0.197, 10.435, 19.111], [10.31, 3.361, 24.676], [1.477, 10.454, 20.964], [3.982, 7.143, 20.312], [1.534, 3.316, 20.979], [2.618, 3.359, 24.623], [8.98, 0.204, 15.035], [5.38, 5.102, 22.858], [5.336, 3.537, 17.116], [1.591, 5.121, 19.028], [5.379, 8.604, 22.856], [10.306, 10.36, 24.671], [5.617, 0.073, 19.123], [7.864, 10.358, 24.622], [7.906, 8.608, 22.664], [5.381, 1.606, 22.853], [5.921, 7.01, 17.2], [2.615, 10.356, 24.619], [9.284, 3.395, 20.891], [0.36, 3.277, 17.273], [2.659, 1.611, 22.664], [1.631, 1.632, 18.895], [2.657, 8.61, 22.659], [9.62, 1.692, 19.084], [5.057, 10.355, 24.669], [5.055, 6.853, 24.671], [6.859, 5.069, 19.128], [5.659, 6.702, 19.172], [1.245, 10.361, 23.146], [2.928, 1.61, 20.498], [7.908, 5.107, 22.667], [10.306, 6.857, 24.672], [1.109, 2.096, 14.969], [7.863, 6.861, 24.622], [6.475, 8.665, 19.17], [6.499, 3.355, 23.146], [8.18, 1.634, 20.552], [1.248, 3.361, 23.148], [4.012, 3.392, 20.795], [6.791, 6.826, 21.015], [7.91, 1.61, 22.665], [6.72, 10.47, 20.998], [7.867, 3.358, 24.623], [2.939, 5.179, 20.497], [3.908, 8.604, 24.245], [9.158, 8.608, 24.25], [8.228, 5.157, 20.546], [6.494, 6.854, 23.147], [9.161, 5.107, 24.251], [2.614, 6.86, 24.615], [3.913, 1.604, 24.247], [1.486, 6.812, 20.989], [0.218, 3.407, 19.412], [6.496, 10.356, 23.146], [0.129, 8.61, 22.86], [4.344, 1.685, 19.036], [6.779, 3.334, 21.008], [7.613, 5.356, 14.345], [4.343, 5.11, 18.999], [9.162, 1.61, 24.251], [2.63, 8.62, 20.595], [0.131, 1.613, 22.86], [2.659, 5.104, 22.662], [1.244, 6.858, 23.143], [5.402, 8.79, 14.728], [6.877, 1.66, 19.004], [0.129, 5.109, 22.858], [9.616, 5.058, 19.046], [6.535, 0.94, 14.447], [8.428, 2.769, 14.069], [3.194, 1.028, 12.285], [5.498, 3.381, 19.313], [3.538, 0.381, 14.861], [10.052, 4.604, 15.045], [8.108, 7.939, 15.65], [9.244, 10.214, 20.568], [5.604, 6.282, 11.35], [5.39, 10.35, 17.051], [4.459, 5.233, 12.524], [1.32, 8.616, 19.069], [2.702, 5.251, 16.397], [9.366, 9.335, 17.957], [0.896, 5.954, 15.255], [9.779, 9.115, 16.078], [7.114, 6.425, 15.893], [0.311, 7.172, 16.881], [1.402, 1.961, 16.756], [3.065, 2.538, 16.74], [5.212, 10.399, 15.257], [9.245, 7.173, 20.197], [8.115, 5.528, 16.905], [4.163, 4.284, 15.986], [0.799, 0.19, 16.955], [0.993, 9.598, 14.134], [3.967, 10.116, 20.279]]}, "structure_after_r2SCAN": {"cell_angstrom": [10.5, 10.5, 30.0], "elements": "O O O O O Si Si Si Si O Si Si O O O O O O O O Si Si O O Si Si O O O O Si O O Si Si O O Si O O Si Si Si Si O Si O O O O O O Si Si O O O Si O O O O O Si O O O O O Si O O Hf O Hf Hf Hf Hf O O O O O O O O O O O Hf O O O O O O O O O O O O O O Hf Hf Hf O O O O O Hf Hf Hf O O O O O Hf Hf Hf Hf Hf Hf O Hf O Hf Hf O O O O O Hf Hf O O Hf O O O O O O O Zr O O O O Zr O O O O O Zr Zr W O W O W O O W O O O", "tags": "0110100111100100111001010110001111000011111110111000011100000000001110012211112111212112212221211212122112122121212112121221222211221111212221121111111111111111111111111111", "positions_angstrom": [[1.5, 6.109, 8.659], [0.345, 1.092, 12.084], [2.175, 1.674, 9.893], [9.453, 1.032, 5.332], [1.836, 8.266, 12.108], [4.208, 8.184, 6.337], [9.647, 2.476, 6.127], [0.444, 8.583, 12.931], [2.406, 8.279, 10.586], [5.338, 8.302, 11.651], [6.997, 3.988, 9.463], [3.072, 6.487, 8.525], [7.533, 4.379, 8.028], [7.52, 6.455, 11.441], [8.498, 3.562, 5.713], [2.8, 2.696, 7.651], [1.986, 5.534, 13.663], [9.446, 4.98, 12.475], [9.838, 9.235, 11.921], [9.347, 2.106, 7.69], [7.524, 4.675, 6.442], [8.792, 5.535, 11.106], [7.769, 8.031, 7.77], [4.44, 2.641, 10.666], [6.704, 9.218, 7.8], [0.258, 7.049, 9.012], [-0.032, 7.369, 13.853], [3.265, 4.152, 5.567], [8.193, 6.123, 6.057], [9.105, 8.671, 5.53], [3.073, 4.598, 12.978], [5.202, 5.952, 15.12], [9.234, 0.473, 9.881], [8.031, 1.396, 13.9], [9.963, 10.041, 5.843], [0.976, 9.902, 5.324], [5.645, 8.907, 6.615], [2.952, 1.328, 8.516], [5.738, 0.34, 10.917], [2.36, 3.571, 11.929], [8.739, 4.576, 13.884], [9.541, 0.317, 11.497], [2.96, 2.251, 11.195], [5.382, 1.559, 9.926], [9.812, 6.358, 10.122], [2.338, 2.895, 6.094], [8.273, 0.857, 12.38], [3.375, 6.931, 10.113], [5.795, 4.98, 9.842], [3.351, 7.867, 7.69], [0.69, 3.065, 5.962], [9.98, 10.101, 7.465], [4.397, 5.188, 6.205], [5.098, 9.4, 10.526], [5.874, 8.922, 9.176], [3.809, 3.718, 14.21], [5.934, 4.643, 6.002], [2.359, 10.478, 5.939], [3.961, 5.355, 7.773], [3.424, 9.337, 5.517], [2.252, 0.192, 7.571], [2.692, 1.472, 5.344], [4.458, 0.77, 8.779], [8.807, 7.499, 6.664], [10.143, 7.243, 7.527], [4.354, 6.725, 5.59], [1.068, 8.334, 9.65], [8.279, 4.155, 10.42], [6.63, 2.401, 9.401], [9.003, 0.622, 8.247], [7.481, 0.161, 7.817], [3.454, 9.474, 10.354], [3.887, 5.718, 24.027], [5.037, 3.966, 24.452], [7.935, 9.251, 20.337], [1.652, 0.92, 13.572], [0.307, 7.358, 18.753], [0.188, 10.982, 18.953], [10.287, 3.976, 24.456], [1.446, 11.04, 20.75], [3.963, 7.736, 20.087], [1.506, 3.917, 20.738], [2.595, 3.974, 24.402], [8.877, 0.526, 14.979], [5.358, 5.718, 22.638], [5.35, 4.008, 16.958], [1.574, 5.753, 18.822], [5.357, 9.219, 22.635], [10.284, 10.975, 24.45], [5.6, 0.658, 18.955], [7.842, 10.974, 24.401], [7.884, 9.223, 22.444], [5.358, 2.221, 22.633], [5.919, 7.449, 16.978], [2.593, 10.971, 24.398], [9.274, 3.998, 20.64], [0.543, 3.872, 17.036], [2.637, 2.226, 22.443], [1.632, 2.166, 18.686], [2.635, 9.225, 22.438], [9.63, 2.268, 18.854], [5.034, 10.97, 24.448], [5.032, 7.468, 24.45], [6.852, 5.666, 18.936], [5.644, 7.283, 18.954], [1.223, 10.976, 22.925], [2.914, 2.21, 20.294], [7.886, 5.722, 22.446], [10.283, 7.472, 24.452], [1.12, 2.401, 14.79], [7.841, 7.476, 24.401], [6.462, 9.244, 18.947], [6.476, 3.97, 22.926], [8.176, 2.238, 20.327], [1.226, 3.976, 22.927], [3.989, 3.992, 20.602], [6.766, 7.439, 20.798], [7.887, 2.225, 22.445], [6.704, 11.055, 20.784], [7.844, 3.974, 24.403], [2.92, 5.779, 20.28], [3.885, 9.219, 24.024], [9.136, 9.223, 24.029], [8.227, 5.77, 20.333], [6.472, 7.47, 22.926], [9.139, 5.722, 24.03], [2.591, 7.475, 24.394], [3.89, 2.22, 24.026], [1.468, 7.429, 20.782], [0.205, 4.014, 19.16], [6.474, 10.971, 22.926], [0.107, 9.225, 22.639], [4.34, 2.271, 18.864], [6.766, 3.922, 20.803], [7.509, 5.634, 14.154], [4.337, 5.686, 18.804], [9.139, 2.225, 24.03], [2.639, 9.212, 20.386], [0.109, 2.229, 22.639], [2.636, 5.72, 22.441], [1.221, 7.474, 22.923], [5.45, 8.997, 14.713], [6.87, 2.231, 18.799], [0.107, 5.724, 22.637], [9.601, 5.667, 18.806], [6.404, 1.172, 14.277], [8.259, 3.011, 13.942], [3.099, 1.099, 12.295], [5.488, 3.97, 19.134], [3.41, 0.434, 14.797], [9.881, 4.823, 14.995], [8.162, 8.246, 15.461], [9.218, 10.823, 20.378], [5.559, 6.367, 11.252], [5.331, 10.765, 16.914], [4.319, 5.384, 12.368], [1.37, 9.2, 18.842], [2.707, 5.536, 16.256], [9.392, 9.652, 17.92], [0.807, 6.1, 15.186], [9.748, 9.451, 15.992], [7.065, 6.788, 15.668], [0.308, 7.584, 16.674], [1.432, 2.4, 16.592], [3.134, 2.804, 16.519], [5.137, 10.621, 15.138], [9.237, 7.727, 20.084], [8.003, 5.844, 16.691], [4.181, 4.651, 15.78], [0.722, 0.663, 16.823], [0.803, 9.682, 14.137], [3.956, 10.72, 20.113]]}, "run_times": ["melt and quench of 2 cells with the learned potential PET-MAD, 64 runs (172 atoms): 2,809 to 6,011 s each on 4 vCPUs (AMD EPYC, Intel Xeon).", "r²SCAN relaxation, 128 runs (172 atoms): 131 to 934 s each on 16 vCPUs (AMD EPYC, Intel Xeon).", "HSE06 single point, 4 runs (172 atoms): 763 to 1,164 s each on 16 vCPUs (Intel Xeon)."]}